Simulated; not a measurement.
{"step": "NH2NH* → NH2N* + H*", "face": "W(110)", "about": "Part of a network of reactions for the thermal atomic layer deposition of W on itself. The slab was cut from the crystal at rev-vdW-DF2's lattice (a = 3.172 Å), and is 6.7 Å thick, with its lowest 50% of atoms held. In rev-vdW-DF2's tests of this slab with Cl, CO and an adatom, a finer k-mesh than the energies' moved an energy of adsorption by up to 0.04 eV (2.1%), a wider cell (where the site was the same) by 0.010 eV (0.5%), and more held layers by 0.02 eV (0.8%), where the percentages are of those energies' mean size.", "method": "Plane-wave PAW DFT in our DFT code. rev-vdW-DF2 made the structures and vibrations, from starts that learned potentials proposed, and r²SCAN+rVV10, optB88-vdW and RPBE are single points on those structures. optB88-vdW is close kin to rev-vdW-DF2, so their agreement shows little, and RPBE has no dispersion, so it binds large fragments too weakly. A star marks what is adsorbed. Each fragment is alone in its cell on a clean face, where a film that grows is crowded and rough. Energies are electronic, with no zero-point energy unless they say so. The slab is W64, with its lowest 32 atoms held, in a cell of 1.14 nm² by 22.5 Å, with a dipole correction. Its k-mesh is 3×3 for structures and 3×3 for energies, which are extrapolated from a Gaussian smearing of 0.2 eV. Each energy had a search for lower electronic states. rev-vdW-DF2's also tested for a magnet, and the other methods have spin only where it found one. Wavenumbers are with the slab held still, so by the reduced mass the stretch of a bond to one of its atoms is too low, by up to about half where that atom is much the lighter. Reactants and products are each at their lowest found, and apart, from runs that aren't among those timed here. Atoms count as bonded within 1.22 times the sum of their covalent radii plus 0.1 Å, and hollows of different stacking aren't told apart.", "search": "The learned potential PET-MAD began 18 scans and 40 guesses with the bonds half made, and refined the lowest, which it also tried at 24 other places. Another learned potential climbed from 32 copies of the lowest tops. DFT tried 4 of the lowest paths, and a lower one may exist. Moves between sites and conformers are taken to be faster than the step. One calculator jumped between all these structures, which is the likely cause of any warning on its trajectory's energy.", "known_errors": ["Against 15 barriers of small molecules on Ru, Rh, Ir and NiAl, derived from measurements (three are those of functionals that match molecular beams, one of them RPBE), the mean absolute error was 0.41 eV (46% of the mean size) in rev-vdW-DF2, 0.50 (55%) in r²SCAN+rVV10, 0.35 (39%) in optB88-vdW and 0.16 (18%) in RPBE. On average rev-vdW-DF2 put the 7 from the gas 0.56 eV (77%) too low, the 5 splittings on the surface 0.29 eV (31%) too low and the 3 recombinations 0.28 eV (22%) too high. In rev-vdW-DF2, 29 differences between them of over 0.2 eV (0.87 on average) were 58% off, and 86% had the right sign. So rev-vdW-DF2 missed our pass mark (0.2 eV and 25%, with differences under 50% off and 85% right in sign). RPBE met it. Trends between faces are barely tested. No measured case had a halogen, a precursor or a large ligand, or was on Mo or a silicide.", "A random 162 steps were searched again on PET-MAD alone, about three times as hard and from another seed. In rev-vdW-DF2 its top was over 0.1 eV lower (about 14% of a typical barrier) in 24, and that much higher in 11. Only 10 of the lower ones were converged saddles that lead to the products, and those were at most 0.5 eV lower.", "As a test of the program alone, VASP made r²SCAN+rVV10 single points on the same structures for 1099 steps of smaller fragments without spin. Its barriers differed from our DFT code's by a mean 0.004 eV (0.6% of their mean size), and by at most 0.03."], "outcome": "The top is a saddle that was converged on DFT's forces, with a negative curvature along its mode. DFT relaxations from its two sides gave the structures before and after it. Those could stop at 0.05 eV/Å, so either may be a shelf and no true minimum.", "top_above_the_reactants_eV": {"rev-vdW-DF2": 1.07, "r²SCAN+rVV10": 1.08, "optB88-vdW": 1.13, "RPBE": 1.12, "range": "0.06 eV, 5% of their mean size (0.06 eV without RPBE)"}, "reaction_energy_eV": {"rev-vdW-DF2": -0.66, "r²SCAN+rVV10": -0.81, "optB88-vdW": -0.61, "RPBE": -0.63, "range": "0.20 eV, 30% of their mean size (0.20 eV without RPBE)", "signs": "agree"}, "rates": {"about": "By transition-state theory, at kT/h over the highest in free energy of the top and the two sides, with no tunnelling, diffusion or count of equivalent paths. Where two fragments meet, a constant is per site, and is to be multiplied by both coverages. The adsorbate's atoms vibrate harmonically on a rigid slab, with imaginary modes and those under 50 cm⁻¹ raised to that, which understates the entropy of what is loosely bound.", "°C": [200, 300, 400], "forward": {"rev-vdW-DF2_zero_point_change_to_the_top_eV": -0.2, "rev-vdW-DF2_prefactor_over_the_top_at_300_°C_per_s": "1.6e+13", "log10_rate_constant_per_s": {"rev-vdW-DF2": [3.9, 5.6, 6.8], "r²SCAN+rVV10": [3.8, 5.5, 6.7], "optB88-vdW": [3.3, 5.1, 6.4], "RPBE": [3.3, 5.1, 6.4], "range": [0.6, 0.5, 0.4], "range_without_RPBE": [0.6, 0.5, 0.4]}}, "backward": {"rev-vdW-DF2_zero_point_change_to_the_top_eV": -0.05, "rev-vdW-DF2_prefactor_over_the_top_at_300_°C_per_s": "1.5e+13", "log10_rate_constant_per_s": {"rev-vdW-DF2": [-4.7, -1.5, 0.7], "r²SCAN+rVV10": [-6.5, -3.0, -0.6], "optB88-vdW": [-4.9, -1.6, 0.6], "RPBE": [-5.0, -1.8, 0.5], "range": [1.8, 1.5, 1.3], "range_without_RPBE": [1.8, 1.5, 1.3]}}}, "in_rev-vdW-DF2": {"apart": {"NH2NH*": "N to 2 W; N to 1 W", "H*": "H to 3 W", "NH2N*": "N to 3 W; N to 1 W"}, "along_the_path": {"before": {"eV_against_the_top_on_the_structures_mesh": -1.07, "parting_N1–H2_Å": 1.03, "bonded": "N to 2 W; N to 1 W"}, "top": {"eV_against_the_top_on_the_structures_mesh": 0.0, "parting_N1–H2_Å": 1.4, "bonded": "N to 3 W; H to 1 W; N to 1 W"}, "after": {"eV_against_the_top_on_the_structures_mesh": -1.67, "parting_N1–H2_Å": 2.84, "bonded": "N to 3 W; H to 2 W; N to 1 W"}}, "at_the_top": {"bonds_to_the_slab_Å": {"N1–W(s)": [2.08, 2.12, 2.42], "H2–W(s)": [1.89], "N3–W(s)": [2.22]}, "own_bonds_Å": {"N1–N3": 1.45, "N3–H4": 1.03, "N3–H5": 1.03}, "bader_charge_e": -0.76, "bader_charges_e": {"N1": -0.84, "H2": 0.02, "N3": -0.74, "H4": 0.39, "H5": 0.4}, "work_function_eV": {"clean": 5.02, "with_it": 4.32}, "d_band_centre_of_the_bonded_atoms_when_clean_eV": 0.0, "largest_move_of_a_slab_atom_Å": 0.1, "wavenumbers_cm-1": "1328i 157 206 357 429 440 574 598 862 1053 1184 1493 1529 3256 3373", "structure_Å": "N1 0.00 0.00 1.44; H2 0.99 -0.90 1.84; N3 0.24 1.22 2.19; H4 1.10 1.14 2.74; H5 -0.57 1.45 2.78; W(s) -1.45 -0.59 0.08; W(s) 0.38 1.97 0.10; W(s) 1.41 -0.68 0.01"}}, "run_times": ["a search for a fragment's poses with the learned potential PET-MAD (69 atoms): 136 s on 16 vCPUs (Intel Xeon).", "a search for a step's saddles with the learned potential PET-MAD (69 atoms): 578 s on 16 vCPUs (AMD EPYC).", "rev-vdW-DF2 search for a saddle and its ends in our DFT code, with the learned potential PET-MAD choosing the steps, 2 runs (69 atoms): 1,216 to 2,223 s each on 16 vCPUs (Intel Xeon).", "rev-vdW-DF2 relaxation of a slab in our DFT code (64 atoms): 78 s on 16 vCPUs (Intel Xeon).", "rev-vdW-DF2 single point on a slab in our DFT code, with a search for lower electronic states, 3 runs (64 to 69 atoms): 35 to 760 s each on 16 vCPUs (AMD EPYC, Intel Xeon).", "r²SCAN+rVV10 single point on a slab in our DFT code, with a search for lower electronic states, 2 runs (64 to 69 atoms): 92 to 196 s each on 16 vCPUs (AMD EPYC, Intel Xeon).", "optB88-vdW single point on a slab in our DFT code, with a search for lower electronic states, 2 runs (64 to 69 atoms): 75 to 76 s each on 16 vCPUs (AMD EPYC).", "RPBE single point on a slab in our DFT code, with a search for lower electronic states, 2 runs (64 to 69 atoms): 30 to 36 s each on 16 vCPUs (AMD EPYC).", "searches for saddles and their ends with a learned potential, and not DFT (69 atoms): 5 s on one shared H100.", "rev-vdW-DF2 force constants of an adsorbate by finite differences in our DFT code (69 atoms): 1,118 s on 16 vCPUs (AMD EPYC)."]}